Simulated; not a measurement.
{"formula": "BaTiO3", "space_group": "R3m", "property": "band gap's change with temperature", "method": {"name": "the non-adiabatic theory of Allen, Heine and Cardona, with r²SCAN's electrons and harmonic phonons from displaced atoms in a supercell, and a learned potential's thermal expansion", "program": "VASP 6.6.1, with our DFT code for the Born charges, the electronic permittivity and the expansion's effect on the gap; UPET 0.3.1 for the learned potentials; phonopy 4.13.0 to test the phonons; and our own scripts for the force constants, the longest polar waves, Fröhlich's estimate and the expansion", "known_error": "In our tests on tetrahedral group IV, III–V and II–VI semiconductors, 12 slopes near 300 K were typically 12% off measurement, mostly too gentle, and 15 zero-point shifts 40% off (most against the values in Miglio et al., arXiv:2011.12765), mostly too large in size, but other crystals may err far more: in LiH the method missed nearly all of the gap's measured fall from 0 to 300 K."}, "notes": ["Each shift, and each change of the cell, is from the static crystal, whose atoms are at rest. A band edge's shift is positive upward in energy. The edges' wave vectors are the ground state's, and a real or warm crystal may order its valleys otherwise. Excitons, spin–orbit coupling and the phonons' anharmonicity are left out.", "The thermal expansion is by the quasi-harmonic approximation to first order, in the learned potential PET-OMAD, on a structure that the potential relaxed and DFT didn't. Its strains are put on the cell that is given, and DFT gives their effect on the gap.", "Such potentials' expansions are typically 10 to 20% off measurement, and sometimes far more, and they often err on which axis expands more.", "The phonons were calculated in one supercell, of 80 atoms and with one wave vector for its electrons, and interpolated to a mesh of 20×20×20, with a correction for longer polar waves.", "A broadening of the levels by 20 meV leaves the polar phonons' part of the slope unsure by about 20%, and usually too steep.", "The interpolation has the atoms' dipoles but not their quadrupoles, which overstates the piezoelectric coupling to sound, and can steepen the gap's fall by a few hundredths of a meV/K.", "Fröhlich's binding, αħω, is what the field of the polar phonons alone would give a carrier at its band edge, and is only for comparison. Its mass is the square of the mean of √m over directions and over the edge's bands, a polar phonon's energy from the edge.", "A band edge's k is in the reciprocal vectors of the cell that is given.", "The gap at 300 K is the ground state's gap plus the shift, so it has that gap's error.", "The remaining notes are on the crystal's structure and ground state.", "The gap in r²SCAN is typically 20 to 30% too narrow, by our tests."], "caution": "Some of these results are doubtful; see the notes after them.", "structure": {"cell": {"a": 5.68, "c": 6.994}, "sites": [["Ba", "3a", 0, 0, 0], ["Ti", "3a", 0, 0, 0.4866], ["O", "9b", 0.1635, 0.8365, 0.3496]], "relaxed_in": "r²SCAN", "starting_structure": "a measured one from the Crystallography Open Database"}, "values": {"slope_at_300_K_meV_per_K": -0.34, "zero_point_shift_meV": -442, "shift_at_300_K_meV": -489, "change_from_0_to_300_K_meV": -47, "band_gap_at_300_K_in_r²SCAN_eV": 2.38, "by_vibrations_at_a_fixed_lattice": {"slope_at_300_K_meV_per_K": -0.51, "zero_point_shift_meV": -462, "shift_at_300_K_meV": -545}, "by_thermal_expansion": {"slope_at_300_K_meV_per_K": 0.17, "zero_point_shift_meV": 20, "shift_at_300_K_meV": 56}, "valence_edge_at_a_fixed_lattice": {"at": "the zone-boundary point k = (0, 0, 1.5)", "slope_at_300_K_meV_per_K": 0.26, "zero_point_shift_meV": 236, "shift_at_300_K_meV": 276}, "conduction_edge_at_a_fixed_lattice": {"at": "Γ", "slope_at_300_K_meV_per_K": -0.25, "zero_point_shift_meV": -226, "shift_at_300_K_meV": -268}, "frohlich_coupling": {"hole": 3.2, "electron": 2.7}, "frohlich_binding_meV": {"hole": 258, "electron": 221}, "frohlich_mass_m_e": {"hole": 2.2, "electron": 1.6}, "mean_electronic_permittivity": 5.3, "mean_static_permittivity": 42.3, "mean_polar_phonon_meV": 81, "mean_phonon_meV": 40, "rms_displacement_along_one_axis_pm": {"O": {"0 K": 5.6, "300 K": 7.8}, "Ti": {"0 K": 3.8, "300 K": 6.2}, "Ba": {"0 K": 3.4, "300 K": 7.0}}, "volume_change_in_a_learned_potential_percent": {"0 K": 0.35, "300 K": 0.88}, "axes_change_at_300_K_in_a_learned_potential_percent": {"a": 0.37, "c": 0.15}}, "measured": ["Measured on BaTiO3 (perovskite): band gap 3.2 eV (approximate, undoped).", "Measured on BaTiO3 (P4mm): band gap 3.2 eV.", "Measured on BaTiO3 (P4mm): electronic permittivity 5.8 (from n squared).", "Measured on BaTiO3 (tetragonal perovskite, P4mm): electronic permittivity 5.3 (single crystal, ellipsometry).", "Measured on BaTiO3 (P4mm): electronic permittivity 5.4.", "Measured: static permittivity 500 (trigonal perovskite, 173 to 203 K, approximate, below 100 MHz).", "Measured: static permittivity 500 (trigonal, 173 to 203 K, approximate, below 1e8 Hz)."], "ground_state": {"method": "r²SCAN", "program": "our DFT code", "energy_above_hull_meV_per_atom": 0, "band_gap_eV": 2.87, "magnetic_order": "none"}, "notes_on_the_results": {"notes": ["Relaxed again for the vibrations, in the same cell, the atoms move by up to 0.01 Å.", "A second learned potential, PET-MAD, gives its own expansion, likewise of a structure that it relaxed, which moves the gap by +15 meV at 0 K and +48 meV at 300 K, with a slope of +0.158 meV/K.", "Halving that mesh moves the shifts at 0 and 300 K by 8 and 1 meV, and the slope by 0.03 meV/K.", "A few long sound waves come out imaginary or next to zero from the interpolation, and the imaginary ones are left out.", "In VASP's runs for the vibrations, the gap between the wave vectors of the ground state's edges is 2.75 eV before any shift."]}, "run_times": {"this_property": ["Our DFT code, r²SCAN single point, 8 runs (5 atoms): from 2 s (128 k-points) to 11 s (9×9×9 k-mesh) on 4 vCPUs, summing to 65 s.", "Our DFT code, r²SCAN DFPT permittivity and Born charges with their ground state (5 atoms, 128 k-points, 128-point k-mesh for the field's response in a reduced basis): 55 s on 4 vCPUs (AMD EPYC).", "The learned potential PET-OMAD, relaxation, and quasi-harmonic phonons in supercells (5-atom unit cell): 40 s on 4 vCPUs (Intel Xeon).", "Our DFT code, r²SCAN single point with band energies, 7 runs (5 atoms, 128 k-points): from 5 s (bands at 52 k-points) to 8 s (bands at 37 k-points) on 4 vCPUs, summing to 42 s.", "The learned potential PET-MAD, relaxation, and quasi-harmonic phonons in supercells (5-atom unit cell): 1.7 min on 4 vCPUs (AMD EPYC)."]}}